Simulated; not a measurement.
{"formula": "IrAs3", "space_group": "Im-3", "property": "relaxed structure and ground state", "method": {"name": "r²SCAN+D4", "program": "dft", "in_general": "The crystal is relaxed with density functional theory in a plane-wave PAW code, using r²SCAN+D4, with spin. That is r²SCAN, a meta-GGA functional, with the D4 correction for dispersion forces. DFT starts from a learned potential's guess (PET-MAD or PET-OMat) where that lies near the starting structure, and from the starting structure too where the guess goes far. A few collinear magnetic orders are tried wherever a moment survives, and the relaxation keeps the starting symmetry unless such an order lowers it. All this is at 0 K, for perfectly ordered crystals, without zero-point energy, spin–orbit coupling or a Hubbard U. D4 adds an attraction between pairs of atoms, whose strength goes by their elements, their numbers of neighbours and their estimated charges, and a term for triples. For many elements the pairs' strength can change abruptly with the number of neighbours, which put steps of up to 40 meV per atom in the energies of their measured crystals as we scaled the cells. Such steps turned up with Be, Na, Mg, K, Ca, Cr, Mn, Fe, Co, Ni, Rb, Sr, Tc, Ru, Pd, In, Sn, Cs, Ba, Eu, Re, Os, Tl and Pb, though seldom with some of them. Smaller ones, of up to about 7 meV per atom, also turned up with some of the other elements, most often Mo and W."}, "structure": {"cell": {"a": 8.486}, "sites": [["Ir", "8c", 0.25, 0.25, 0.25], ["As", "24g", 0, 0.145, 0.348]], "relaxed_in": "r²SCAN+D4", "starting_structure": "a measured one from the Crystallography Open Database", "before_relaxation": {"space_group": "Im-3", "cell": {"a": 8.467}, "sites": [["Ir", "8c", 0.25, 0.25, 0.25], ["As", "24g", 0, 0.1454, 0.3477]]}}, "values": {"volume_Å3_per_atom": 19.1, "density_g_per_cm3": 9.06, "formation_energy_eV_per_atom": -0.507, "band_gap_eV": 0.44, "least_direct_gap_eV": 0.44, "magnetic_order": "none"}, "measured": ["Measured at an unlisted temperature: a = 8.467 Å (Acta Chemica Scandinavica A 28, 99, 1974; COD 9016517). The relaxed volume is 0.7% larger. In the measured cell, the relaxed fractional coordinates put every atom within 0.01 Å of its measured place."], "notes_on_the_results": {"notes": ["Relaxed IrAs₃: space group Im-3, 16 atoms in the primitive cell, 19.10 Å³ per atom, 9.06 g/cm³", "Neighbours: Ir has 6 As at 2.45 Å [IrAs₆ octahedron, angles 84 to 96°]. As has 2 Ir at 2.45 Å and 2 As at 2.46 and 2.58 Å.", "Formation energy: −0.507 eV per atom, from fcc Ir (space group Fm-3m) and grey As (space group R-3m).", "Magnetism: no moments survive from a start with parallel spins.", "Band gap (r²SCAN+D4): 0.44 eV, direct, at Γ."]}, "run_times": {"this_calculation": ["r²SCAN+D4 single point, 3 runs (16 atoms): from 20 s (3×3×3 k-mesh, spin-polarised) to 29 s (6×6×6 k-mesh) on 4 vCPUs (Intel Xeon), summing to 70 s.", "r²SCAN+D4 relaxation (16 atoms, 4×4×4 k-mesh, 5 steps): 28 s on 4 vCPUs (Intel Xeon).", "r²SCAN+D4 single point with band energies (16 atoms, 5×5×5 k-mesh, bands at 35 k-points): 8 s on 16 vCPUs (AMD EPYC).", "r²SCAN+D4 single point with band energies (16 atoms, 5×5×5 k-mesh, bands at 4 k-points): 19 s on 4 vCPUs (Intel Xeon).", "Together these used 9.9 vCPU-minutes."]}}